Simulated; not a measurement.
{"formula": "K3Tl2GaBr6", "space_group": "C2/m", "property": "refractive index and optical absorption", "method": {"name": "r²SCAN+rVV10 by independent particles, moved to HSE06's gap, without excitons, local fields, phonons or spin–orbit coupling", "program": "dft", "known_error": "In our tests on 54 crystals with direct gaps over 1.2 eV, it missed the refractive index measured below the gap by 3% on average, while Abbe numbers were about a quarter too high, and absorption near the edge was often only half the measured."}, "notes": ["If p, d or f levels of Tl form a band edge, spin–orbit coupling mixes them, which can shrink the spread between polarisations.", "The onsets share the error of HSE06's gap. In our tests on 150 semiconductors to which it gave 1 to 4 eV, HSE06 missed the measured gap by 0.3 eV on average, and was up to about 1 eV too narrow in ionic ones.", "In our tests on five halides of Tl or Pb, HSE06's gap with the coupling was 0.4 to 1.0 eV narrower than the measured one.", "Coordinates of k are in the reciprocal axes of the conventional cell.", "The remaining notes are on the crystal's structure and ground state.", "Without spin–orbit coupling, the gap in r²SCAN+rVV10 of a halide of Tl or Pb is typically about 10% too narrow.", "With spin–orbit coupling a gap in r²SCAN+rVV10 is usually too narrow, so it needn't be nearer the real one than the gap without."], "caution": "Some of these results are doubtful; see the notes after them.", "structure": {"cell": {"a": 20.128, "b": 4.595, "c": 9.255, "beta": 103.73}, "sites": [["K", "2a", 0, 0, 0], ["K", "4i", 0.3321, 0, 0.6644], ["Tl", "4i", 0.3346, 0, 0.1674], ["Ga", "2c", 0, 0, 0.5], ["Br", "4i", 0.1633, 0, 0.5774], ["Br", "4i", 0.1646, 0, 0.0893], ["Br", "4i", 0.498, 0, 0.7406]], "relaxed_in": "r²SCAN+rVV10", "starting_structure": "a calculated one from the Alexandria database"}, "values": {"refractive_index_at_long_wavelengths": 1.9, "electronic_permittivity": 3.61, "refractive_index_at_589_nm": 1.96, "birefringence_at_long_wavelengths": 0.004, "birefringence_at_589_nm": 0.005, "abbe_number": 20, "onset_of_direct_absorption_at_1_per_μm_eV": 4.1, "onset_above_band_gap_eV": 0.16, "onset_of_direct_absorption_at_10_per_μm_eV": 4.72, "direct_absorption_at_589_nm_per_μm": 0, "efficiency_of_an_ideal_solar_cell_0.5_μm_thick_by_direct_absorption_percent": 0.0}, "ground_state": {"method": "r²SCAN+rVV10", "program": "dft", "energy_above_hull_meV_per_atom": 63, "magnetic_order": "none"}, "notes_on_the_results": {"notes": ["Every transition is moved up by 0.52 eV, which makes the least direct gap 3.94 eV, as in HSE06. That is also its band gap.", "The transition across r²SCAN+rVV10's least direct gap, at the zone-boundary point k = (1, 0, −0.5), is allowed: its Kane energy 2|p|²/m is 1.18 eV, as a mean over polarisations.", "Some polarisation reaches 1 per μm at 3.97 eV, and at 4.50 eV all of them do, a spread of 0.53 eV. The first polarisation lies at 33° from c and the last along b, 90° apart.", "Up to 11 eV, the mean ε₂, smoothed by 0.1 eV, has peaks of 7.7 at 6.3 eV, 5.9 at 7.4 eV and 3.2 at 8.9 eV.", "Spin–orbit coupling, which is left out, narrows the least direct gap by 0.14 eV, and may move the onsets by as much."]}, "run_times": {"this_property": ["HSE06 single point with band energies (12 atoms, 15 k-points, bands at 7 k-points): 26 s on 16 vCPUs (Intel Xeon).", "r²SCAN+rVV10 single point with independent-particle optics (12 atoms, 36 k-points, 126 bands, k·p interpolation between the k-points): 2.9 min on 4 vCPUs (Intel Xeon).", "r²SCAN+rVV10 single point with independent-particle optics (12 atoms, 36 k-points, 1 k-point for the optics, 29 empty bands): 80 s on 4 vCPUs (Intel Xeon).", "Together these used 24 vCPU-minutes."]}}